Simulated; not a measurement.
{"formula": "Ba2ErNbO6", "space_group": "Fm-3m", "property": "lattice thermal conductivity", "of": {"temperature_K": 300}, "method": {"name": "harmonic phonons by finite displacements in r²SCAN", "program": "Our DFT code for the forces and phonopy 4.13 for the interpolation, with our own scripts for the force constants and sums", "known_error": "In our tests of r²SCAN, 11 of 136 crystals with a measured structure had an imaginary mode, and in 7 crystals whose lowest mode was at 20i to 73i cm⁻¹, VASP's lay within 9 cm⁻¹ of it."}, "notes": ["Our tests of these vibrations against measurement had no crystal with a partly filled 4f shell in the core.", "The remaining notes are on the crystal's structure and ground state.", "Er is calculated as trivalent, with its 4f electrons held in the core, so their moment and levels are left out. Its PAW file is pslibrary's, regenerated with an added f projector that was set by agreement with VASP.", "The gap in r²SCAN is usually too narrow, but the 4f levels that are left out, above all Pr's and Tb's, can really lie inside a wide gap, and make the real one narrower still."], "caution": "Some of these results are doubtful; see the notes after them.", "structure": {"cell": {"a": 8.419}, "sites": [["Ba", "8c", 0.25, 0.25, 0.25], ["Er", "4a", 0, 0, 0], ["Nb", "4b", 0.5, 0.5, 0.5], ["O", "24e", 0.2629, 0, 0]], "relaxed_in": "r²SCAN", "starting_structure": "a calculated one from the Materials Project"}, "values": {"conductivity_W_per_m_K": null}, "ground_state": {"method": "r²SCAN", "program": "our DFT code", "energy_above_hull_meV_per_atom": 0, "magnetic_order_without_4f_moments": "none"}, "notes_on_the_results": {"notes": ["No conductivity was calculated, since the Boltzmann equation needs every phonon to be real.", "There are imaginary modes at 2 of the 8 wavevectors that were calculated. The lowest calculated mode is 58i cm⁻¹ at Γ. It has 100% of its kinetic energy on O. O moves furthest. So the crystal would distort at 0 K, unless zero-point motion prevents it. Heat can make such a structure stable, which harmonic phonons can't show."]}, "run_times": {"this_property": ["Our DFT code, r²SCAN single point, 13 runs: from 9 s (10 atoms, 4×4×4 k-mesh) to 46 s (20 atoms, 32 k-points) on 4 vCPUs (AMD EPYC), summing to 7.2 min.", "Our DFT code, r²SCAN single point, 25 runs (40 atoms, 16 k-points): 20 to 34 s each on 16 vCPUs (AMD EPYC), summing to 11 min.", "Our DFT code, r²SCAN DFPT permittivity and Born charges with their ground state (10 atoms, 4×4×4 k-mesh, 4×4×4 k-mesh for the field's response in a reduced basis, 8×8×8 k-mesh for the sum of the electric susceptibility): 87 s on 4 vCPUs (AMD EPYC).", "phonopy, phonon spectrum and thermal properties from given force constants (10 atoms): 2 s on 4 vCPUs (AMD EPYC).", "phonopy, phonon density of states from given force constants (10 atoms): 4 s on 4 vCPUs (AMD EPYC).", "Together these used 3.6 vCPU-hours."]}}